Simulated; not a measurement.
{"formula": "MnCo2Al4", "space_group": "R-3m", "property": "Bader charges", "method": {"name": "r²SCAN, with Bader's analysis of the density", "program": "our DFT code", "known_error": "In our tests on over 100 crystals, our DFT code's and VASP's mean charges of an element differed by 0.01 e in the median, and by about 0.3 e at most, in perchlorates, where our DFT code's match a calculation with all the electrons."}, "notes": ["A Bader charge is not an oxidation state: in a salt it's usually smaller, and in an alloy it also counts how the atoms share the space.", "Our own script averages the atoms' charges, and gives any maximum of the density on a bond between two like atoms of a non-metal or metalloid to those atoms.", "Electrons between the atoms, as in an electride, count as an atom's unless the density has a maximum there.", "The remaining notes are on the crystal's structure and ground state.", "r²SCAN puts the magnetic metals Cr, Fe and Co too low in energy beside many of their compounds, so one that has been made can seem unstable, most of all where that element is among its competing phases.", "r²SCAN can give a metal moments that are too large, or that the real one lacks, and can choose the wrong order."], "values": {"mean_charges_e": {"Mn": -0.12, "Co": -3.15, "Al": 1.6}, "mean_basin_volumes_Å3": {"Mn": 13.2, "Co": 24.5, "Al": 7.6}}, "structure": {"cell": {"a": 4.072, "c": 19.347}, "sites": [["Mn", "3a", 0, 0, 0], ["Co", "6c", 0, 0, 0.2584], ["Al", "6c", 0, 0, 0.1326], ["Al", "6c", 0, 0, 0.3897]], "relaxed_in": "r²SCAN", "starting_structure": "a calculated one from the Alexandria database"}, "ground_state": {"method": "r²SCAN", "program": "our DFT code", "energy_above_hull_meV_per_atom": 21, "magnetic_order": "antiferromagnetic"}, "run_times": {"this_property": ["Our DFT code, r²SCAN single point with Bader charges (14 atoms, 675 k-points, spin-polarised): 20 s on 16 vCPUs (Intel Xeon)."]}}